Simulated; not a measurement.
{"formula": "CsTlTe2", "space_group": "I4/mcm", "property": "Bader charges", "method": {"name": "r²SCAN+rVV10, with Bader's analysis of the density", "program": "our DFT code", "known_error": "In our tests on over 100 crystals, our DFT code's and VASP's mean charges of an element differed by 0.01 e in the median, and by about 0.3 e at most, in perchlorates, where our DFT code's match a calculation with all the electrons."}, "notes": ["A Bader charge is not an oxidation state: in a salt it's usually smaller, and in an alloy it also counts how the atoms share the space.", "Our own script averages the atoms' charges, and gives any maximum of the density on a bond between two like atoms of a non-metal or metalloid to those atoms.", "The values leave out spin–orbit coupling.", "The remaining notes are on the crystal's structure and ground state.", "Without spin–orbit coupling, a narrow gap in r²SCAN+rVV10 of a compound of Sb, Te, Hg or Tl can be too wide as well as too narrow.", "With spin–orbit coupling a gap in r²SCAN+rVV10 is usually too narrow, so it needn't be nearer the real one than the gap without."], "values": {"mean_charges_e": {"Cs": 0.75, "Tl": 0.47, "Te": -0.61}, "mean_basin_volumes_Å3": {"Cs": 35.9, "Tl": 28.5, "Te": 46.7}}, "structure": {"cell": {"a": 9.092, "c": 7.629}, "sites": [["Cs", "4a", 0, 0, 0.25], ["Tl", "4b", 0, 0.5, 0.25], ["Te", "8h", 0.1698, 0.6698, 0]], "relaxed_in": "r²SCAN+rVV10", "starting_structure": "a calculated one from the Open Quantum Materials Database"}, "ground_state": {"method": "r²SCAN+rVV10", "program": "our DFT code", "energy_above_hull_meV_per_atom": 11, "magnetic_order": "none"}, "run_times": {"this_property": ["Our DFT code, r²SCAN+rVV10 single point with Bader charges (8 atoms, 5×5×5 k-mesh): 32 s on 4 vCPUs (Intel Xeon)."]}}